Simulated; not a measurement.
{"formula": "Ta2Co2RuIrZn2", "space_group": "P-4m2", "property": "magnetic moments under pressure", "method": {"name": "r²SCAN, from cells of slightly less and more volume with the shape and atoms relaxed, at 0 K", "program": "dft", "known_error": "In our tests of r²SCAN on three strongly magnetic metals, the net moment's fall with pressure was within 12% of the measured one in two of them, but three times too small in YFe₂, and in 29 crystals whose d ln m/d ln V was 1 or more, another meta-GGA found no magnetic order in half, and typically differed by a factor of two in the rest."}, "notes": ["The values leave out spin–orbit coupling.", "The remaining notes are on the crystal's structure and ground state.", "r²SCAN puts the magnetic metals Cr, Fe and Co too low in energy beside many of their compounds, so one that has been made can seem unstable, most of all where that element is among its competing phases.", "r²SCAN can give a metal moments that are too large, or that the real one lacks, and can choose the wrong order."], "values": {"log_moment_slope_with_log_volume": 2.16, "hydrostatic_bulk_modulus_GPa": 223}, "structure": {"cell": {"a": 4.29, "c": 6.04}, "sites": [["Ta", "2g", 0, 0.5, 0.2479], ["Co", "1a", 0, 0, 0], ["Co", "1c", 0.5, 0.5, 0.5], ["Ru", "1b", 0.5, 0.5, 0], ["Ir", "1d", 0, 0, 0.5], ["Zn", "2g", 0, 0.5, 0.7523]], "relaxed_in": "r²SCAN", "starting_structure": "a calculated one from the Open Quantum Materials Database"}, "ground_state": {"method": "r²SCAN", "program": "dft", "energy_above_hull_meV_per_atom": 36, "magnetic_order": "ferrimagnetic", "kind_of_order_is_decided_in_this_method": false}, "notes_on_the_results": {"notes": ["With 2% less and more volume (steps of 0.02 in ln V), and the shape and atoms relaxed, in the same magnetic order, the pressure changes by +4.66 and −4.25 GPa, which is a bulk modulus of 223 GPa. Each 1% of volume changes a by 0.34% and c by 0.31%.", "The integral of the spin density's size, which is 0.45 μB per atom, changes by −4.34% when squeezed and by +4.32% when stretched, so d ln m/d ln V is 2.16. The net moment changes by +0.012 and −0.013 μB per formula unit."]}, "run_times": {"this_property": ["r²SCAN relaxation in a fixed cell, 7 runs (8 atoms, 768 k-points, spin-polarised): from 19 s (1 step) to 30 s (4 steps) on 16 vCPUs (AMD EPYC), summing to 2.9 min."]}}